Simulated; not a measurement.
{"material": "amorphous SiO₂/largely crystalline HfO₂ with an oxide layer of 50% Li and 50% P", "family": "dipole layers between amorphous silica and largely crystalline hafnia", "design": {"dopant": "Li", "codopant": "P", "share": 50}, "added_cations_1e14_per_cm2": {"Li": 3.63, "P": 3.63}, "method": "Learned potentials made this structure. NEP89 quenched the two films, and PET-MAD relaxed them, and then, with every mass set to 25 u, melted the middle of the stack at 5000 K, held it at 3200 K for 4.5 ps, cooled it to 1400 K in 9 ps and then to 100 K, and relaxed it. r²SCAN at 500 eV (PAW, Γ point, dipole correction) then relaxed it for up to 12 steps, towards 0.12 eV/Å. Atoms tagged 0 stayed where the potentials put them, and those tagged 2 moved as one body. The undoped stacks' and crystalline oxides' values were calculated beforehand in the DFT code, with the same PAW files. A threshold shift is the vacuum step of a blank, which is the same stack with a layer of HfO₂, less this stack's. In trials with P alone, no chain of bonds joined the silica to the hafnia in 3 of 16 cells. The shift of such a cell is that of two separate faces with the oxide between them, and not of a bonded gate stack.", "check_against_measurements": "This method missed its check: for six elements, differences between mean shifts were 0.32 V off, where 0.25 was allowed and predicting no change gives 0.44. That supports a large change's direction, and not its size. The other quantities are unchecked. No measured shift was compared for Li. No measured shift was compared for P.", "limits": "There is no silicon channel, gate metal or fixed charge, and the layer was put at the interface by hand. The potentials have no explicit long-range electrostatics. PET-MAD's energies favour large dipoles more than r²SCAN's do, so it probably exaggerates differences between layers. The slab's free faces can set its gap. The melt's height is fixed by an assumed volume for each oxide, which the added thickness mostly repeats.", "note": "This is one small glass. Its step scatters from glass to glass by 0.6 to 1.2 V, depending on the layer, so only the mean of many is a prediction. A state's shares are as the DFT code divides it among the atoms, and another division would give other shares.", "zero_of_the_shifts": "The blank only adds HfO₂ to HfO₂, which should shift nothing, yet its vacuum step lies 0.26 ± 0.05 V from that of the stack with no layer, for an unknown cause. So the zero of these shifts is unsure by about that much, and those from the blank were mostly more negative than the measured ones.", "threshold_shift_of_all_cells_V": {"mean": -0.717, "standard_error": 0.1, "cells": 127, "mean_from_the_stack_with_no_layer": -0.445}, "r2SCAN": {"vacuum_step_hafnia_less_silica_eV": -1.26, "slab_gap_eV": 4.204, "highest_filled_state_shares": {"O": 0.94, "Si": 0.0, "Hf": 0.01, "Li": 0.02, "P": 0.03}, "lowest_empty_state_shares": {"O": 0.4, "Si": 0.0, "Hf": 0.6, "Li": 0.0, "P": 0.0}, "threshold_shift_V": 0.292, "largest_force_left_eV_per_angstrom": 0.558, "dopants": {"Li": {"effective_coordination_number": 2.74, "oxygen_bond_angstrom": 1.893, "share_of_its_oxygens_on_Si": 0.3, "share_of_its_oxygens_on_Hf": 0.3}, "P": {"effective_coordination_number": 3.79, "oxygen_bond_angstrom": 1.535, "share_of_its_oxygens_on_Si": 0.0, "share_of_its_oxygens_on_Hf": 0.6}}, "Si_O_Si_bridges": 47, "oxygens_on_one_Si": 2, "O_O_bonds": 0}, "structure_from_the_learned_potentials": {"cell_angstrom": [10.5, 10.5, 29.0], "elements": "O O O Si O O Si O O Si Si Si O O Si Si O Si O Si O Si Si Si O O Si O Si O O O Si Si O O Si O O Si O O Si O O O O O O O O O O Si O Si Si O O Si O O O O O O O O Si O O O O Hf Hf O O O O O O O O Hf Hf O O Hf O O O Hf O O O O Hf Hf O O O O Hf O Hf O O O Hf O Hf Hf O O O O O Hf Hf Hf O O O Hf Hf O O Hf O Hf O O O Hf O Hf O O O O Hf O Hf O Li P O P Li P O O Li O O O O Li O P O O O O", "tags": "01101111001111000100001000001101110101111011110100001100111001111000101021211221222121121211111111222211122221221211122112212211122222112112221111111111111111111111", "positions_angstrom": [[9.99, 1.163, 5.436], [6.886, 0.917, 11.108], [4.182, 8.775, 12.958], [6.334, 0.602, 7.226], [10.231, 8.061, 9.366], [7.668, 5.23, 12.499], [6.933, 3.889, 11.907], [0.481, 9.229, 11.456], [8.33, 4.993, 7.929], [7.31, 4.896, 9.193], [0.016, 1.84, 9.395], [4.136, 8.631, 9.781], [8.431, 9.496, 10.526], [0.467, 2.86, 10.569], [10.016, 8.405, 7.817], [2.273, 7.023, 7.046], [2.165, 5.665, 6.148], [7.572, 6.625, 11.633], [5.89, 4.426, 8.512], [10.462, 2.546, 6.225], [2.137, 4.033, 8.218], [7.879, 7.685, 6.003], [3.85, 4.631, 11.834], [8.198, 4.75, 6.312], [9.816, 9.944, 7.316], [5.176, 10.099, 6.674], [4.969, 8.501, 6.896], [7.59, 0.715, 6.208], [6.61, 1.154, 12.668], [7.264, 6.281, 10.058], [8.616, 7.689, 7.44], [5.321, 3.989, 11.958], [0.966, 4.017, 11.644], [9.674, 8.524, 10.805], [2.608, 6.528, 8.571], [7.524, 3.774, 10.382], [9.007, 10.452, 5.991], [2.532, 3.78, 12.243], [3.703, 4.838, 10.234], [7.818, 0.359, 9.94], [2.625, 0.137, 11.793], [3.49, 7.952, 6.452], [4.688, 7.38, 12.275], [9.017, 7.357, 11.73], [8.984, 1.415, 9.667], [4.999, 0.866, 12.833], [8.546, 9.016, 5.239], [0.059, 4.198, 12.928], [6.987, 0.029, 8.591], [0.841, 7.789, 7.095], [8.214, 6.169, 5.469], [1.482, 3.083, 5.865], [4.212, 7.353, 10.741], [4.159, 10.195, 12.102], [6.249, 7.796, 6.158], [5.566, 3.624, 7.113], [2.364, 5.16, 9.397], [6.317, 7.398, 12.303], [0.999, 0.569, 9.614], [2.477, 4.132, 6.633], [10.492, 2.224, 7.808], [7.203, 2.658, 12.907], [4.818, 9.843, 10.641], [2.579, 9.092, 9.632], [3.956, 6.005, 12.806], [5.664, 2.043, 7.426], [4.088, 3.887, 6.485], [4.992, 8.235, 8.485], [1.662, 10.016, 10.629], [6.736, 4.058, 6.065], [1.184, 5.25, 10.526], [9.41, 3.754, 5.882], [3.627, 0.347, 21.747], [9.269, 0.155, 19.641], [2.215, 5.603, 22.232], [8.073, 3.735, 17.954], [5.424, 0.432, 18.129], [8.835, 2.105, 23.712], [8.837, 9.101, 23.713], [2.439, 5.47, 20.056], [1.1, 0.354, 21.947], [6.351, 3.855, 21.947], [0.778, 9.104, 23.759], [6.564, 5.492, 18.374], [10.131, 0.353, 23.339], [0.224, 3.776, 18.232], [0.131, 0.384, 17.789], [2.216, 9.103, 22.232], [10.261, 5.697, 19.784], [8.836, 5.605, 23.714], [8.936, 3.748, 15.453], [9.309, 3.787, 19.692], [7.773, 2.19, 20.113], [7.968, 0.415, 18.055], [7.729, 5.392, 20.017], [4.97, 2.025, 20.006], [3.496, 7.415, 19.611], [6.47, 2.04, 18.605], [8.879, 7.348, 21.754], [3.586, 9.101, 23.705], [8.879, 0.349, 21.756], [0.777, 2.104, 23.76], [7.689, 0.425, 15.702], [4.927, 5.873, 19.423], [1.235, 5.606, 18.249], [6.352, 0.356, 21.946], [3.626, 3.851, 21.749], [1.098, 3.853, 21.944], [4.879, 7.353, 23.334], [7.458, 7.327, 18.224], [7.467, 9.104, 22.24], [2.214, 2.104, 22.232], [7.693, 9.189, 20.069], [6.025, 2.104, 23.76], [5.479, 3.746, 18.308], [7.007, 2.329, 16.309], [10.29, 1.917, 19.845], [4.878, 0.352, 23.332], [10.131, 3.853, 23.338], [1.312, 2.039, 18.43], [2.454, 2.268, 20.105], [1.1, 7.353, 21.946], [6.352, 7.355, 21.948], [3.947, 3.832, 19.689], [4.879, 3.853, 23.333], [6.026, 5.603, 23.761], [4.906, 8.799, 19.194], [6.621, 9.238, 18.234], [3.863, 3.515, 15.599], [7.466, 2.105, 22.239], [3.584, 2.102, 23.702], [3.586, 5.605, 23.704], [0.779, 5.602, 23.758], [10.131, 7.353, 23.338], [2.57, 9.168, 20.161], [9.08, 7.338, 19.582], [3.628, 7.349, 21.747], [1.779, 4.976, 16.142], [10.198, 8.924, 19.605], [8.876, 3.852, 21.756], [7.466, 5.604, 22.241], [6.025, 9.106, 23.76], [3.877, 0.225, 19.562], [7.344, 0.286, 13.791], [2.849, 0.775, 16.139], [2.6, 3.682, 16.327], [2.769, 3.78, 17.965], [7.758, 3.737, 16.356], [2.12, 6.222, 14.742], [0.139, 10.297, 16.331], [2.803, 0.735, 18.038], [6.752, 9.357, 16.261], [9.197, 5.262, 13.962], [8.954, 6.808, 15.254], [10.145, 6.807, 17.512], [6.83, 4.937, 16.308], [0.917, 7.391, 15.364], [0.052, 3.07, 14.674], [2.495, 7.096, 17.994], [10.084, 7.392, 16.016], [1.63, 2.462, 16.247], [9.735, 8.976, 16.395], [1.466, 10.143, 15.726], [9.674, 0.734, 15.543]]}, "structure_after_r2SCAN": {"cell_angstrom": [10.5, 10.5, 29.0], "elements": "O O O Si O O Si O O Si Si Si O O Si Si O Si O Si O Si Si Si O O Si O Si O O O Si Si O O Si O O Si O O Si O O O O O O O O O O Si O Si Si O O Si O O O O O O O O Si O O O O Hf Hf O O O O O O O O Hf Hf O O Hf O O O Hf O O O O Hf Hf O O O O Hf O Hf O O O Hf O Hf Hf O O O O O Hf Hf Hf O O O Hf Hf O O Hf O Hf O O O Hf O Hf O O O O Hf O Hf O Li P O P Li P O O Li O O O O Li O P O O O O", "tags": "01101111001111000100001000001101110101111011110100001100111001111000101021211221222121121211111111222211122221221211122112212211122222112112221111111111111111111111", "positions_angstrom": [[9.99, 1.163, 5.436], [6.816, 1.008, 10.997], [4.217, 8.698, 12.97], [6.334, 0.602, 7.226], [10.206, 8.096, 9.374], [7.697, 5.144, 12.466], [6.979, 3.796, 11.861], [0.462, 9.241, 11.473], [8.33, 4.993, 7.929], [7.31, 4.896, 9.193], [0.066, 1.765, 9.363], [4.162, 8.573, 9.807], [8.384, 9.498, 10.578], [0.599, 2.811, 10.458], [10.016, 8.405, 7.817], [2.273, 7.023, 7.046], [2.165, 5.665, 6.148], [7.608, 6.568, 11.652], [5.89, 4.426, 8.512], [10.462, 2.546, 6.225], [2.137, 4.033, 8.218], [7.879, 7.685, 6.003], [3.92, 4.556, 11.774], [8.198, 4.75, 6.312], [9.816, 9.944, 7.316], [5.176, 10.099, 6.674], [4.969, 8.501, 6.896], [7.59, 0.715, 6.208], [6.669, 1.078, 12.599], [7.262, 6.262, 10.077], [8.616, 7.689, 7.44], [5.369, 3.884, 11.862], [1.042, 3.967, 11.527], [9.651, 8.539, 10.822], [2.608, 6.528, 8.571], [7.577, 3.741, 10.336], [9.007, 10.452, 5.991], [2.592, 3.724, 12.185], [3.743, 4.819, 10.192], [7.817, 0.359, 9.933], [2.666, 0.091, 11.809], [3.49, 7.952, 6.452], [4.746, 7.312, 12.288], [9.03, 7.338, 11.728], [9.044, 1.354, 9.691], [5.08, 0.742, 12.887], [8.546, 9.016, 5.239], [0.104, 4.1, 12.761], [6.987, 0.029, 8.591], [0.841, 7.789, 7.095], [8.214, 6.169, 5.469], [1.482, 3.083, 5.865], [4.293, 7.282, 10.749], [4.195, 10.125, 12.12], [6.249, 7.796, 6.158], [5.566, 3.624, 7.113], [2.399, 5.154, 9.373], [6.368, 7.335, 12.355], [1.054, 0.495, 9.579], [2.477, 4.132, 6.633], [10.492, 2.224, 7.808], [7.247, 2.582, 12.892], [4.854, 9.776, 10.666], [2.597, 9.003, 9.702], [4.051, 5.901, 12.802], [5.664, 2.043, 7.426], [4.088, 3.887, 6.485], [4.992, 8.235, 8.485], [1.681, 9.97, 10.654], [6.736, 4.058, 6.065], [1.226, 5.245, 10.486], [9.41, 3.754, 5.882], [4.408, -0.5, 21.226], [9.994, -0.638, 19.099], [2.995, 4.757, 21.711], [8.784, 2.948, 17.512], [6.155, -0.399, 17.616], [9.616, 1.258, 23.191], [9.618, 8.254, 23.192], [3.181, 4.64, 19.545], [1.88, -0.493, 21.426], [7.131, 3.008, 21.426], [1.558, 8.258, 23.238], [7.303, 4.684, 17.923], [10.912, -0.494, 22.818], [0.961, 2.933, 17.697], [0.783, -0.302, 17.179], [2.996, 8.257, 21.712], [11.019, 4.852, 19.302], [9.617, 4.758, 23.193], [9.619, 2.944, 15.05], [10.082, 2.947, 19.186], [8.559, 1.312, 19.598], [8.666, -0.398, 17.5], [8.495, 4.572, 19.535], [5.715, 1.178, 19.51], [4.238, 6.566, 19.071], [7.196, 1.209, 18.13], [9.659, 6.501, 21.234], [4.366, 8.254, 23.184], [9.66, -0.498, 21.235], [1.557, 1.258, 23.239], [8.3, -0.322, 15.214], [5.672, 5.044, 18.973], [1.961, 4.753, 17.762], [7.132, -0.491, 21.426], [4.406, 3.004, 21.228], [1.878, 3.007, 21.423], [5.659, 6.507, 22.813], [8.198, 6.502, 17.738], [8.248, 8.258, 21.719], [2.994, 1.258, 21.711], [8.438, 8.379, 19.533], [6.805, 1.257, 23.239], [6.221, 2.928, 17.853], [7.655, 1.567, 15.9], [11.077, 1.082, 19.326], [5.659, -0.494, 22.812], [10.912, 3.006, 22.817], [2.086, 1.212, 17.877], [3.217, 1.44, 19.56], [1.881, 6.506, 21.425], [7.133, 6.508, 21.428], [4.688, 3.007, 19.178], [5.659, 3.006, 22.812], [6.806, 4.756, 23.24], [5.642, 7.936, 18.616], [7.363, 8.398, 17.678], [4.629, 3.085, 15.049], [8.246, 1.258, 21.718], [4.364, 1.255, 23.182], [4.366, 4.758, 23.183], [1.559, 4.756, 23.238], [10.912, 6.506, 22.817], [3.331, 8.309, 19.641], [9.843, 6.519, 19.065], [4.408, 6.502, 21.226], [2.344, 4.099, 15.612], [10.936, 8.132, 19.072], [9.657, 3.005, 21.235], [8.247, 4.758, 21.72], [6.806, 8.259, 23.239], [4.622, -0.63, 19.036], [7.562, 0.049, 13.439], [3.534, -0.176, 15.637], [3.368, 2.934, 15.794], [3.524, 3.033, 17.435], [8.438, 2.944, 15.928], [2.968, 5.648, 14.584], [0.783, 9.477, 15.786], [3.502, -0.187, 17.534], [7.441, 8.547, 15.701], [9.225, 4.81, 13.735], [9.453, 6.169, 14.972], [10.848, 5.944, 17.072], [7.53, 4.158, 15.864], [1.476, 6.55, 14.859], [0.804, 3.324, 14.334], [3.276, 6.192, 17.419], [10.708, 6.609, 15.616], [2.594, 1.596, 15.729], [10.492, 8.148, 16.121], [2.101, 9.308, 15.168], [10.258, -0.266, 14.905]]}, "run_times": ["melt and quench of 2 cells with the learned potential PET-MAD, 64 runs (164 atoms): 2,331 to 5,961 s each on 4 vCPUs (AMD EPYC, Intel Xeon).", "r²SCAN relaxation, 128 runs (164 atoms): 110 to 1,378 s each on 16 vCPUs (AMD EPYC, Intel Xeon).", "HSE06 single point, 4 runs (164 atoms): 411 to 694 s each on 16 vCPUs (AMD EPYC, Intel Xeon)."]}